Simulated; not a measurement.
{"formula": "Fe5Ni6Cu", "space_group": "Cmmm", "property": "electric field gradients and quadrupole couplings", "method": {"name": "r²SCAN", "program": "our DFT code", "known_error": "In our tests on 74 crystals, none a known magnet or with a U, 83 quadrupole couplings lay typically 10% from the measured ones, but small ones can be far off, and in four salts with nearly degenerate d orbitals Fe's Mössbauer splittings were mostly 1.6 to 3 times too large."}, "notes": ["The gradients are for atoms at rest. Vzz is the tensor's principal value of largest size. A coupling is the size of eQVzz/h, for the isotope's tabulated quadrupole moment Q (Stone, IAEA, INDC(NDS)-0833, 2021). A site's number counts its element's sites in the structure's order.", "The gradients are those of the magnetic state, whose order, uneven filling of the orbitals or slight distortion can give a site a gradient or an asymmetry that the structure's symmetry forbids. Where it makes a site's atoms differ, the largest is given. An NQR line leaves out the hyperfine field of that order, which would split it.", "The remaining notes are on the crystal's structure and ground state.", "r²SCAN puts the magnetic metals Cr, Fe and Co too low in energy beside many of their compounds, so one that has been made can seem unstable, most of all where that element is among its competing phases.", "r²SCAN can give a metal moments that are too large, or that the real one lacks, and can choose the wrong order."], "caution": "Some of these results are doubtful; see the notes after them.", "values": {"sites": {"Fe1": {"Vzz_1e21_V_per_m2": 2.88, "asymmetry": 0.03}, "Fe2": {"Vzz_1e21_V_per_m2": 3.36, "asymmetry": 0.04}, "Fe3": {"Vzz_1e21_V_per_m2": -0.65, "asymmetry": 0.41}, "Ni1": {"Vzz_1e21_V_per_m2": -1.03, "asymmetry": 0.57, "isotope": "61Ni", "quadrupole_coupling_size_MHz": 4.03, "highest_NQR_line_MHz": 2.12}, "Ni2": {"Vzz_1e21_V_per_m2": -1.55, "asymmetry": 0.05, "isotope": "61Ni", "quadrupole_coupling_size_MHz": 6.09, "highest_NQR_line_MHz": 3.05}, "Cu": {"Vzz_1e21_V_per_m2": 0.4, "asymmetry": 0.25, "Vzz_axis": "along c", "isotope": "63Cu", "quadrupole_coupling_size_MHz": 2.15, "highest_NQR_line_MHz": 1.09}}}, "structure": {"cell": {"a": 3.586, "b": 10.813, "c": 6.922}, "sites": [["Fe", "2a", 0, 0, 0], ["Fe", "4i", 0, 0.3308, 0], ["Fe", "4j", 0, 0.3383, 0.5], ["Ni", "4l", 0, 0.5, 0.2498], ["Ni", "8n", 0, 0.1677, 0.2556], ["Cu", "2d", 0, 0, 0.5]], "relaxed_in": "r²SCAN", "starting_structure": "a calculated one from the Alexandria database"}, "ground_state": {"method": "r²SCAN", "program": "our DFT code", "energy_above_hull_meV_per_atom": 30, "magnetic_order": "ferromagnetic"}, "notes_on_the_results": {"notes": ["At Cu, a coarser mesh of k-points changes the gradient by 15%.", "By Löwdin's projections, Cu's d orbitals hold 9.72 electrons, and dxy + dx²−y² − (dxz + dyz)/2 − dz² is −0.01, with z along the axis of Vzz. These counts move charge from anions to cations, so they compare only between sites with like neighbours, and to about 0.03 electron. A positive imbalance makes Vzz more positive, but uneven p orbitals, which aren't counted, often outweigh it.", "The gradient at Ni1 and Ni2 is less sure than the known error says. In our repeats of gradients over 0.3 × 10²¹ V/m² that passed our other checks, our DFT code's and VASP's sizes differed by over a quarter at 17 of 48 sites of Ni and 12 of 44 of Ir, against 4% of all others.", "At Fe1, Fe2, Fe3, Ni1 and Ni2, a coarser mesh of k-points may change the gradient by up to a quarter, or by 0.04 × 10²¹ V/m² where it is small."]}, "run_times": {"this_property": ["Our DFT code, r²SCAN single point with electric field gradients, 2 runs (12 atoms, spin-polarised): 75 s (750 k-points) and 1.7 min (1,440 k-points) on 16 vCPUs (AMD EPYC).", "Our DFT code, r²SCAN single point (12 atoms, 750 k-points, spin-polarised): 83 s on 16 vCPUs (AMD EPYC).", "Together these used 69 vCPU-minutes."]}}